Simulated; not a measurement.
{"formula": "PbPdUO6", "space_group": "P-31c", "property": "refractive index and optical absorption", "method": {"name": "r²SCAN by independent particles, moved to HSE06's gap, without excitons, local fields, phonons or spin–orbit coupling", "program": "dft", "known_error": "In our tests on 54 crystals with direct gaps over 1.2 eV, it missed the refractive index measured below the gap by 3% on average, while Abbe numbers were about a quarter too high, and absorption near the edge was often only half the measured."}, "notes": ["With an empty 5f shell, the real absorption can begin far under HSE06's gap. UO₃'s begins about 1 eV under it (Wei et al., Chem. Sci. 16, 6744, 2025), and uranyl salts absorb from 2.5 eV (Skrodzki et al., Sci. Rep. 8, 11629, 2018), though our HSE06 gives UO₂F₂ a gap of 5.0 eV. If p, d or f levels of Pb and uranium form a band edge, spin–orbit coupling mixes them, which can brighten a weak or forbidden transition, though not one that parity forbids, and can shrink the spread between polarisations. r²SCAN misplaces the f levels of uranium, so the transitions from or to them are unreliable.", "The onsets share the error of HSE06's gap. In our three tests on gaps that end in an empty f level, HSE06 without spin–orbit coupling lay 0 to 1.1 eV above the measured optical gap.", "The remaining notes are on the crystal's structure and ground state.", "Where empty 5f levels set the gap, that in r²SCAN can be far narrower than a hybrid functional's, and we haven't tested it against measurement.", "With spin–orbit coupling a gap in r²SCAN is usually too narrow, so it needn't be nearer the real one than the gap without."], "caution": "Some of these results are doubtful; see the notes after them.", "values": {"refractive_index_at_long_wavelengths": 2.52, "electronic_permittivity": 6.35, "refractive_index_at_589_nm": 2.83, "refractive_index_at_589_nm_by_polarisation": {"across c": 2.88, "along c": 2.73}, "birefringence_at_long_wavelengths": 0.145, "birefringence_at_589_nm": 0.146, "abbe_number": null, "onset_of_direct_absorption_at_1_per_μm_eV": 2.44, "onset_above_band_gap_eV": 0.05, "onset_of_direct_absorption_at_10_per_μm_eV": 2.55, "direct_absorption_at_589_nm_per_μm": 0, "efficiency_of_an_ideal_solar_cell_0.5_μm_thick_by_direct_absorption_percent": 13.4}, "structure": {"cell": {"a": 5.39, "c": 10.817}, "sites": [["Pb", "2b", 0, 0, 0], ["Pd", "2c", "1/3", "2/3", 0.25], ["U", "2d", "2/3", "1/3", 0.25], ["O", "12i", 0.0104, 0.369, 0.1468]], "relaxed_in": "r²SCAN", "starting_structure": "a calculated one from the Alexandria database"}, "ground_state": {"method": "r²SCAN", "program": "dft", "energy_above_hull_meV_per_atom": 50, "magnetic_order": "none"}, "notes_on_the_results": {"notes": ["Every transition is moved up by 0.87 eV, which makes the least direct gap 2.42 eV, as in HSE06. The band gap in HSE06 is 2.39 eV, and without phonons nothing is absorbed between the two.", "The transition across r²SCAN's least direct gap, at Γ, is weak: its Kane energy 2|p|²/m is 0.26 eV, as a mean over polarisations (0.39 across c and 0.00 along c). That is summed over the 2 transitions within about 0.03 eV of the lowest. The first transition at that point whose mean Kane energy is 1 eV or more lies 1.33 eV higher.", "Some polarisation reaches 1 per μm at 2.43 eV, and at 2.52 eV all of them do, a spread of 0.09 eV. By axis, it is first reached at 2.43 eV across c and 2.52 eV along c.", "Up to 9 eV, the mean ε₂, smoothed by 0.1 eV, has 5 peaks, of which the lowest in energy and the most prominent are 4.5 at 2.7 eV, 6.4 at 4.0 eV, 7.6 at 5.1 eV and 6.2 at 6.8 eV.", "The mean index rises by 0.9898 from 656 to 486 nm, for an Abbe number of 1.9, which doesn't count, since the crystal absorbs at or near those wavelengths.", "Sunlight (AM1.5G) offers 7.6 mA/cm² above the band gap of 2.39 eV, of which a film 500 nm thick on a mirror, with no reflection at its front, absorbs 7.0. With only the radiative loss of a perfect absorber with that gap, a film's efficiency would be 13.4%.", "Spin–orbit coupling, which is left out, narrows the least direct gap by 0.07 eV, and may move the onsets by as much."]}, "run_times": {"this_property": ["HSE06 single point with band energies (18 atoms, 75 k-points, bands at 5 k-points): 2.3 min on 16 vCPUs (Intel Xeon).", "r²SCAN single point with independent-particle optics (18 atoms, 75 k-points, 173 bands, k·p interpolation between the k-points): 89 s on 4 vCPUs (Intel Xeon).", "r²SCAN single point with independent-particle optics (18 atoms, 75 k-points, 1 k-point for the optics, 61 empty bands): 28 s on 4 vCPUs (Intel Xeon).", "Together these used 44 vCPU-minutes."]}}